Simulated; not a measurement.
{"formula": "CaTe2", "space_group": "I4/mcm", "property": "relaxed structure and formation energy", "method": {"name": "r²SCAN+rVV10", "program": "dft", "known_error": "On compounds with a large volume per atom in our tests, it missed measured formation enthalpies by 0.06 eV per atom and volumes by 1.7% on average. Its competing phases and elements may have used any of our builds. Put on one zero, their energies agreed within 0.13 meV per atom in nine of ten, but about one magnetic run in fifty ended in another state."}, "notes": ["A learned potential took the relaxation's first steps, and DFT finished it. No distortion of lower symmetry was looked for, except any that an order of spins or orbitals brings, so the crystal may be unstable against one.", "The values with spin–orbit coupling rest on a further run, with no atom moved. All the others leave it out.", "The hull is built from a list of measured and predicted phases of these elements, in the same method. Most of those were relaxed by a learned potential and then loosely by DFT, which in a few left the potential's cell as it was.", "The formation energy is relative to fcc Ca and trigonal Te."], "caution": "Some of these results are doubtful; see the notes after them.", "structure": {"cell": {"a": 6.855, "c": 7.898}, "sites": [["Ca", "4a", 0, 0, 0.25], ["Te", "8h", 0.1438, 0.6438, 0]], "relaxed_in": "r²SCAN+rVV10", "before_relaxation": {"source": "a calculated one from the Alexandria database", "space_group": "I4/mcm", "cell": {"a": 6.877, "c": 8.043}, "sites": [["Ca", "4a", 0, 0, 0.25], ["Te", "8h", 0.1453, 0.6453, 0]]}}, "values": {"formation_energy_eV_per_atom": -1.239, "energy_above_hull_meV_per_atom": 46, "cohesive_energy_eV_per_atom": 3.65, "band_gap_eV": 0.3, "gap_is_direct": false, "least_direct_gap_eV": 1.49, "density_g_per_cm3": 5.28, "volume_Å3_per_atom": 30.93, "magnetic_order": "none", "formation_energy_with_spin_orbit_eV_per_atom": -1.231, "band_gap_with_spin_orbit_eV": 0.26, "least_direct_gap_with_spin_orbit_eV": 1.38, "dimensions_of_bonding": 3, "is_polar": false, "nearest_neighbours_Å": {"Te–Te": 2.79, "Ca–Te": 3.29}, "neighbours": {"Ca": "8 Te at 3.29 Å [CaTe₈ square antiprism]", "Te": "1 Te at 2.79 Å and 4 Ca at 3.29 Å"}, "shortest_distances_of_other_pairs_Å": {"Ca–Ca": 3.95}, "lowest_mixture_of_other_formulas": [{"formula": "CaTe", "space_group": "Fm-3m", "share_of_atoms": 0.667, "formation_energy_eV_per_atom": -1.927, "structure_is_from": "the Materials Project"}, {"formula": "Te", "share_of_atoms": 0.333}], "energy_above_that_mixture_meV_per_atom": 46}, "notes_on_the_results": {"notes": ["With a gap as narrow as this crystal's, r²SCAN+rVV10 can put the wrong valley lowest, as it does in Ge.", "Through its 8 Te, Ca shares faces with 2 Ca, edges with 4 Ca, and corners with 8 Ca.", "Learned potentials relaxed some other structures of this formula and put them higher, and DFT didn't calculate them, so one may still be lower. The nearest is in space group Pa-3, and is estimated to lie about 40 meV per atom higher.", "The relaxed crystal is itself among the listed phases, one built by analogy with a form of BaTe₂.", "No moments survive from a start with parallel spins.", "The band gap is indirect, from the zone-boundary point k = (0, 0, 1) to a point near k = (0.29, 0.26, 0.03). The least direct gap lies at a point near k = (0.81, 0.16, 0). Here k is in the reciprocal axes of the conventional cell.", "In r²SCAN+rVV10, a gap as narrow as this crystal's is often half the real one, or less."]}, "run_times": {"relaxation_and_ground_state": ["The learned potential PET-MAD, first guess at the structure, which DFT may not use (6 atoms): 13 s on 4 vCPUs (AMD EPYC).", "r²SCAN+rVV10 single point, 3 runs (6 atoms): from 6 s (4×4×4 k-mesh) to 9 s (75 k-points, spin-polarised) on 4 vCPUs (AMD EPYC), summing to 22 s.", "r²SCAN+rVV10 relaxation (6 atoms, 5×5×5 k-mesh, 6 steps): 13 s on 4 vCPUs (AMD EPYC).", "r²SCAN+rVV10 single point with band energies, 3 runs (6 atoms, 5×5×5 k-mesh): from 10 s (bands at 34 k-points) to 17 s (bands at 95 k-points) on 4 vCPUs (AMD EPYC), summing to 39 s.", "r²SCAN+rVV10+SOC single point with band energies (6 atoms, 4×4×4 k-mesh, bands at 12 k-points): 16 s on 4 vCPUs (AMD EPYC).", "Together these used 6.9 vCPU-minutes."]}}